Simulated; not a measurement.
{"step": "H in the O vacancy → the vacancy + H on a nearby anion, in a cell of charge +1", "site": "a vacancy of O", "place": "5.5 Å into the amorphous HfO₂ from interface 2, amorphous In₂O₃ over amorphous HfO₂", "stack": "amorphous HfO₂ on amorphous In₂O₃", "series": ["the reactions of one O vacancy (at O187, a vacancy of O) in a stack of amorphous HfO₂ on amorphous In₂O₃, by the reagent", "the step H in the O vacancy → the vacancy + H on a nearby anion, in a cell of charge +1, at the O vacancy of amorphous HfO₂ in a stack of amorphous HfO₂ on amorphous In₂O₃, by its depth at interface 2, amorphous In₂O₃ over amorphous HfO₂"], "model": "The clean cell has 250 atoms and is 11.0 × 11.0 Å in the plane. It repeats 14 Å of amorphous In₂O₃ and 12 Å of amorphous HfO₂, with no vacuum. The periodic stack has 14 Å of amorphous In₂O₃ and 12 Å of amorphous HfO₂, with two abrupt interfaces and no hydrogen. Both glasses were melted and quenched together, with walls to keep their cations from mixing, on the learned potential NEP89, and then annealed on the learned potential PET-MAD, while a restraint kept the layers from polarising along the normal. This one was chosen from 8 that r²SCAN relaxed, by their energies, gaps, built-in fields and odd coordinations. r²SCAN aged it by keeping whichever of 420 local disturbances lowered it without ordering the glass further, and relaxed its atoms and its period at a fixed area. It is one model of many possible local structures.", "method": "Plane-wave PAW DFT in our DFT code, with waves that fade out about a cutoff of 510 eV and end at 561, the one k-point (¼, ¼, ¼) and 0.01 eV of Gaussian smearing. A model of springs sketched routes for this step, with its possible partners and the sides from which they meet. A learned potential followed those, and proposed 4 routes. The meta-GGA r²SCAN took a single point at each one's top, and relaxed the ends of each, with all atoms free in a fixed lattice. It ran a climbing-image nudged elastic band of five inner images on 1 of them. That path dipped under an end, so it was run again from the dip. The values in the screened hybrid HSE06 and the double range-separated hybrid HISS are single points on r²SCAN's structures. A charge's periodic images are removed by this study's own solution of Komsa and Pasquarello's model for layered dielectrics. A band edge is the bulk's in the same functional, lined up by the potential in its layer. Every functional's start, top and end were solved with a search for lower electronic states. This is one step at one site of one model, and another mechanism can be lower. The energies have no vibrations, tunnelling or temperature.", "known_errors": "Against 10 measured activation energies of H₂'s reaction with dangling bonds and of the H's loss, with zero-point terms, HSE06 was 0.35 eV off on average (16% of their size). That missed our marks, but beat predicting no change between like cases. The others' mean misses were: HISS 0.36 eV (17%), r²SCAN 0.39 eV (18%). At the Si and Ge of a channel, its barriers counted from H₂ in the gas were on average 0.33 eV too low (21%), and its energies to free an H atom 0.48 eV too high (18%). Some of the measured barriers count from H₂ dissolved in the oxide, which could move that first error by 0.1 eV (6%) either way. Those are all in Si, SiGe, SiC or SiO₂, and no other material's, passivant's or step's energy was checked. In 162 cases drawn at random, a wider search from another seed found a top over 0.1 eV lower in r²SCAN for 11, by up to 1.05 eV (65% of its barrier). In 124 cases, VASP's r²SCAN barrier on the same structures differed by 0.01 eV on average (0.9%).", "notes": ["In r²SCAN an atom over 5 Å away moves by over 0.4 Å between the ends, so the energies may include a change in the stack itself.", "The hybrids' values are single points on r²SCAN's path.", "In HSE06, HISS and r²SCAN the top has an electron in the stack's own bands, or on atoms further from the site. Its energy then may depend on this thin cell, so no barrier or reaction energy uses it.", "In HSE06, HISS and r²SCAN the end has two electrons in the stack's own bands, or on atoms further from the site. Its energy then may depend on this thin cell, so no barrier or reaction energy uses it."], "conventions": "The reaction energy is the end's less the start's. Each is this route's own local minimum, with the reactants or the products side by side, and their lowest form can lie well under it. Atoms keep their numbers in the clean stack, but for added ones and the site's own H, which follow those, and z runs across the layers. Each near atom is given in one periodic image, so a bond may cross the cell's edge. An IAO charge is an atom's charge in our DFT code's intrinsic atomic orbitals. This thin cell's gap is wider than the bulk's, so it can hold a carrier on atoms that it would leave in a thick layer.", "bonds_in_r²SCAN": {"broken": ["In8–O239", "In17–O126", "In37–O80", "In46–O225", "O119–Hf164", "Hf131–O171", "Hf132–H251", "Hf157–H251"], "formed": ["In8–O64", "In17–O57", "In33–O80", "In38–O225", "In48–O122", "O171–H251"]}, "paths": {"r²SCAN": {"note": "These energies are of the electronic state that the band followed. With the atoms unmoved, the search for lower states lowered the top by 0.41 eV. Only the start, top and end were searched.", "distance_along_it_angstrom": [0.0, 0.83, 1.68, 2.63, 3.44, 3.94, 4.42], "uncorrected_energy_eV": [0.0], "lengths_angstrom": {"In8–O64": [3.43, 3.15, 2.48, 2.4, 2.37, 2.36, 2.34], "In8–O239": [2.38, 2.59, 3.02, 3.08, 3.09, 3.09, 3.11], "In17–O57": [3.24, 2.95, 2.6, 2.51, 2.45, 2.41, 2.37], "In17–O126": [2.47, 2.55, 2.61, 2.67, 2.73, 2.76, 2.82], "In33–O80": [2.97, 2.97, 2.73, 2.45, 2.41, 2.37, 2.34], "In37–O80": [2.36, 2.38, 2.57, 2.85, 2.89, 2.92, 3.01], "In38–O225": [3.2, 2.64, 2.37, 2.34, 2.32, 2.3, 2.3], "In46–O225": [2.48, 3.09, 3.31, 3.34, 3.37, 3.4, 3.42], "In48–O122": [2.73, 2.56, 2.47, 2.45, 2.45, 2.45, 2.43], "O119–Hf164": [2.33, 2.33, 2.49, 3.06, 3.08, 3.11, 3.12], "Hf131–O171": [2.51, 2.59, 2.71, 2.74, 3.14, 3.35, 3.35], "Hf132–H251": [2.12, 2.13, 2.16, 2.09, 2.12, 2.36, 2.53], "Hf157–H251": [2.16, 2.15, 2.16, 2.73, 3.4, 3.79, 4.0], "O171–H251": [2.81, 2.78, 2.72, 2.35, 1.42, 0.97, 0.97]}}}, "hydrogen's_vibrations_in_r²SCAN": {"moving_atoms_with_all_others_held": ["H251"], "harmonic_modes_per_cm": {"start": [718, 1023, 1156], "top": ["1289i", 695, 1107], "end": [576, 905, 3567]}, "zero_point_energy_to_add_eV": {"barrier": {"H": -0.068, "D": -0.048}, "reverse_barrier": {"H": -0.201, "D": -0.142}, "reaction_energy": {"H": 0.133, "D": 0.094}}}, "electrons_in_HSE06": {"gap of amorphous In₂O₃, eV": 2.04, "start": {"iao_charges": {"H251": -0.34, "Hf162": 1.54, "Hf132": 1.54, "Hf157": 1.48, "Hf135": 1.53, "O171": -0.78}}, "top": {"iao_charges": {"H251": 0.01, "Hf162": 1.53, "Hf132": 1.51, "Hf157": 1.5, "Hf135": 1.5, "O171": -0.69}, "hirshfeld_spins": {"O171": 0.28, "H251": 0.26, "Hf132": 0.1, "Hf135": 0.09}}, "end": {"iao_charges": {"H251": 0.37, "Hf162": 1.51, "Hf132": 1.59, "Hf157": 1.5, "Hf135": 1.53, "O171": -0.72}}}, "ends_in_r²SCAN": {"start": [{"atom": "H251", "bonds_angstrom": {"Hf132": 2.123, "Hf157": 2.161}, "bond_angles_degrees": [115.8]}, {"atom": "Hf162", "bonds_angstrom": {"O214": 1.961, "O219": 2.008, "O232": 2.047, "O210": 2.191, "O193": 2.192, "O172": 2.206}}, {"atom": "Hf132", "bonds_angstrom": {"O171": 2.086, "O95": 2.114, "O238": 2.121, "H251": 2.123, "O207": 2.126, "O218": 2.172, "O119": 2.28}}, {"atom": "Hf157", "bonds_angstrom": {"O178": 2.007, "O105": 2.07, "O229": 2.128, "H251": 2.161, "O119": 2.197, "O181": 2.219, "O230": 2.252}}, {"atom": "Hf135", "bonds_angstrom": {"O118": 1.965, "O199": 2.063, "O178": 2.1, "O198": 2.133, "O238": 2.138, "O221": 2.228}}, {"atom": "O171", "bonds_angstrom": {"Hf132": 2.086, "Hf133": 2.105, "Hf163": 2.19, "Hf131": 2.511}, "bond_angles_degrees": [95.7, 99.8, 100.3, 104.4, 108.1, 139.5]}], "end": [{"atom": "H251", "bonds_angstrom": {"O171": 0.968}}, {"atom": "Hf162", "bonds_angstrom": {"O214": 1.956, "O232": 2.039, "O219": 2.045, "O172": 2.157, "O193": 2.192, "O210": 2.241}}, {"atom": "Hf132", "bonds_angstrom": {"O95": 2.051, "O218": 2.06, "O171": 2.085, "O119": 2.094, "O207": 2.111, "O238": 2.165}}, {"atom": "Hf157", "bonds_angstrom": {"O178": 1.997, "O105": 2.056, "O119": 2.105, "O181": 2.111, "O229": 2.122, "O230": 2.187}}, {"atom": "Hf135", "bonds_angstrom": {"O118": 1.939, "O199": 2.058, "O178": 2.104, "O198": 2.145, "O221": 2.169, "O238": 2.196}}, {"atom": "O171", "bonds_angstrom": {"H251": 0.968, "Hf132": 2.085, "Hf133": 2.205, "Hf163": 2.496}, "bond_angles_degrees": [87.7, 91.4, 97.2, 104.6, 106.0, 152.4]}]}, "near_atoms_in_r²SCAN_angstrom": {"start": {"H251": [0.97, -0.45, 0.33], "O171": [-1.27, -0.11, -1.33], "Hf132": [0.0, -1.74, -1.05], "O210": [-0.76, 2.21, -0.76], "O198": [-1.79, 0.53, 1.6], "O238": [-0.96, -2.13, 0.8], "Hf135": [-0.48, -0.91, 2.49], "O232": [1.48, 1.8, -1.76], "Hf133": [-2.62, 1.07, -0.23], "O207": [0.87, -0.66, -2.66], "O119": [1.96, -2.61, -0.27], "Hf162": [1.19, 2.96, -0.1], "Hf163": [-0.28, 1.3, -2.68], "O105": [2.58, 0.7, 1.97], "O214": [0.28, 2.67, 1.61], "O178": [1.31, -1.99, 2.36], "Hf157": [2.79, -1.22, 1.23], "O199": [0.07, 0.83, 3.46], "O218": [-1.38, -2.36, -2.6], "O123": [-3.74, -0.32, -1.36], "O180": [-1.98, 0.61, -3.76], "O95": [0.06, -3.84, -1.25], "Hf131": [-2.83, -1.06, -3.05], "Hf164": [1.21, -4.78, 0.12], "Hf149": [-0.67, -4.31, -3.12], "O126": [-1.28, 2.05, -6.18], "In38": [0.15, 0.35, -7.38], "In33": [1.38, -4.7, 7.21], "In17": [-2.68, 3.62, -7.48], "O225": [-1.23, 2.82, -8.88], "O80": [2.72, -2.8, 9.05], "O57": [-3.47, 2.47, -10.41], "In37": [3.42, -1.0, 10.41], "O239": [3.72, 0.45, -10.78], "O122": [-3.49, 1.47, 10.6], "In46": [-2.21, 4.16, -10.72], "In8": [-5.21, 1.58, -11.07], "O64": [-3.84, 4.54, -12.13], "In48": [-3.15, 3.01, 12.83]}, "top, those over 0.1 Å from the start": {"H251": [0.0, 0.0, 0.0], "O171": [-1.02, -0.1, -0.99], "Hf132": [0.09, -1.82, -1.09], "O238": [-0.89, -2.21, 0.79], "O232": [1.5, 1.63, -1.73], "O207": [0.78, -0.7, -2.76], "O119": [2.06, -2.12, -0.37], "Hf162": [1.21, 2.78, -0.08], "O105": [2.48, 0.77, 1.75], "Hf157": [2.91, -1.19, 1.3], "O218": [-1.39, -2.42, -2.46], "O123": [-3.56, -0.43, -1.33], "O180": [-2.0, 0.41, -3.56], "O95": [0.36, -3.89, -1.34], "Hf131": [-2.97, -1.32, -3.11], "Hf164": [1.18, -5.03, 0.12], "O126": [-1.28, 1.9, -5.92], "In38": [0.05, 0.54, -7.39], "In33": [1.49, -4.65, 7.33], "In17": [-2.68, 3.49, -7.64], "O225": [-0.97, 2.34, -8.45], "O80": [2.54, -3.06, 8.79], "O57": [-3.24, 2.67, -9.88], "In37": [3.43, -0.9, 10.49], "O239": [3.56, 0.4, -10.59], "O122": [-3.46, 1.54, 10.71], "In46": [-2.29, 4.3, -10.85], "In8": [-4.91, 2.11, -11.01], "O64": [-4.09, 4.12, -11.97], "In48": [-3.09, 2.98, 12.66]}, "end, those over 0.1 Å from the start": {"H251": [-0.3, 0.45, -0.31], "O171": [-0.9, -0.1, -0.84], "Hf132": [0.11, -1.91, -1.14], "O238": [-0.84, -2.2, 0.79], "O232": [1.49, 1.58, -1.69], "O207": [0.76, -0.72, -2.76], "O119": [2.04, -2.08, -0.35], "Hf162": [1.23, 2.81, -0.08], "Hf163": [-0.27, 1.3, -2.81], "O105": [2.41, 0.76, 1.64], "O178": [1.35, -1.87, 2.33], "Hf157": [2.95, -1.2, 1.34], "O218": [-1.4, -2.44, -2.44], "O123": [-3.49, -0.46, -1.31], "O180": [-1.96, 0.38, -3.49], "O95": [0.39, -3.93, -1.37], "Hf131": [-2.99, -1.34, -3.14], "Hf164": [1.19, -5.04, 0.13], "O126": [-1.26, 1.87, -5.87], "In38": [0.06, 0.54, -7.39], "In33": [1.5, -4.69, 7.35], "In17": [-2.7, 3.5, -7.68], "O225": [-0.97, 2.33, -8.41], "O80": [2.53, -3.11, 8.74], "O57": [-3.22, 2.7, -9.85], "In37": [3.45, -0.86, 10.51], "O239": [3.57, 0.4, -10.56], "O122": [-3.44, 1.55, 10.73], "In46": [-2.29, 4.33, -10.86], "In8": [-4.9, 2.14, -11.0], "O64": [-4.09, 4.12, -11.96], "In48": [-3.08, 2.98, 12.66]}}, "other_routes_in_r²SCAN": ["Its end relaxed to quite another structure.", "Its end relaxed to the start's bonds, or most of the way."], "run_times": ["r²SCAN relaxation in our DFT code (250 atoms): 114 s on 16 vCPUs (AMD EPYC).", "r²SCAN single point with a search for lower states in our DFT code, 4 runs (250 atoms): 163 to 1,048 s each on 32 vCPUs (AMD EPYC, Intel Xeon).", "sketches of the reaction's routes from a model of springs: 6 s on 2 vCPUs (AMD EPYC).", "searches for saddles and their ends with a learned potential, and not DFT (250 atoms): 74 s on one shared H100.", "r²SCAN single point in our DFT code, 4 runs (250 atoms): 72 to 166 s each on 16 vCPUs (AMD EPYC, Intel Xeon).", "r²SCAN relaxation of a reaction's end in our DFT code, 10 runs (250 atoms): 136 to 670 s each on 16 vCPUs (AMD EPYC, Intel Xeon).", "r²SCAN elastic band in our DFT code, 2 runs (250 atoms): 967 to 1,536 s each on 32 vCPUs (AMD EPYC).", "HSE06 single point with a search for lower states in our DFT code, 4 runs (250 atoms): 57 to 76 s each on one H200.", "HISS single point with a search for lower states in our DFT code, 4 runs (250 atoms): 73 to 108 s each on one H200.", "r²SCAN displacements of hydrogen in our DFT code, 3 runs (250 atoms): 224 to 303 s each on 16 vCPUs (AMD EPYC, Intel Xeon)."]}